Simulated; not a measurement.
{"formula": "TaCoRuGa", "space_group": "F-43m", "property": "Bader charges", "method": {"name": "r²SCAN, with Bader's analysis of the density", "program": "our DFT code", "known_error": "In our tests on over 100 crystals, our DFT code's and VASP's mean charges of an element differed by 0.01 e in the median, and by about 0.3 e at most, in perchlorates, where our DFT code's match a calculation with all the electrons."}, "notes": ["A Bader charge is not an oxidation state: in a salt it's usually smaller, and in an alloy it also counts how the atoms share the space.", "Our own script averages the atoms' charges, and gives any maximum of the density on a bond between two like atoms of a non-metal or metalloid to those atoms.", "Electrons between the atoms, as in an electride, count as an atom's unless the density has a maximum there.", "The values leave out spin–orbit coupling.", "The remaining notes are on the crystal's structure and ground state.", "r²SCAN puts the magnetic metals Cr, Fe and Co too low in energy beside many of their compounds, so one that has been made can seem unstable, most of all where that element is among its competing phases.", "r²SCAN can give a metal moments that are too large, or that the real one lacks, and can choose the wrong order."], "values": {"mean_charges_e": {"Ta": 1.26, "Co": -0.31, "Ru": -1.16, "Ga": 0.22}, "mean_basin_volumes_Å3": {"Ta": 13.1, "Co": 12.5, "Ru": 17.7, "Ga": 12.3}}, "structure": {"cell": {"a": 6.06}, "sites": [["Ta", "4a", 0, 0, 0], ["Co", "4c", 0.25, 0.25, 0.25], ["Ru", "4d", 0.75, 0.75, 0.75], ["Ga", "4b", 0.5, 0.5, 0.5]], "relaxed_in": "r²SCAN", "starting_structure": "a calculated one from the Open Quantum Materials Database"}, "ground_state": {"method": "r²SCAN", "program": "our DFT code", "energy_above_hull_meV_per_atom": 76, "magnetic_order": "antiferromagnetic"}, "run_times": {"this_property": ["Our DFT code, r²SCAN single point with Bader charges (8 atoms, 768 k-points, spin-polarised): 2.2 min on 4 vCPUs (AMD EPYC)."]}}